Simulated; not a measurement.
{"formula": "Ba2PuTaO6", "space_group": "C2/m", "property": "band gap", "method": {"name": "HSE06, without phonons or spin–orbit coupling", "program": "dft", "known_error": "We have no test on such magnets, and in our tests on four magnetic dioxides of actinides HSE06 missed the measured gap by 0.3 eV on average."}, "notes": ["Whether the gap is direct is judged in the zone of the magnetic cell, which is twice as large as the crystal's primitive cell and folds its bands.", "Spin–orbit coupling, which is left out, splits a partly filled f shell, and may change this gap markedly.", "The remaining notes are on the crystal's structure and ground state.", "A partly filled 5f shell has several states in r²SCAN, and a calculation can end in one that is up to 0.1 eV per atom above the lowest, with another gap and another ranking of the magnetic orders.", "r²SCAN puts the filled 5f levels of plutonium too high and the empty ones too low, so the real gap may be much wider than r²SCAN's, as it was by 1.5 to 2 eV in our tests of three dioxides.", "r²SCAN can choose the wrong magnetic order, or give one to a crystal that really has none."], "caution": "The crystal's structure or ground state is in some doubt; see the notes after the results.", "values": {"band_gap_eV": 2.56, "gap_type": "indirect, but nearly direct", "least_direct_gap_eV": 2.59, "band_gap_with_spin_orbit_eV": null}, "structure": {"cell": {"a": 10.438, "b": 6.041, "c": 6.115, "beta": 125.36}, "sites": [["Ba", "4i", 0.2482, 0, 0.7446], ["Pu", "2a", 0, 0, 0], ["Ta", "2d", 0, 0.5, 0.5], ["O", "4i", 0.2691, 0, 0.2105], ["O", "8j", 0.0319, 0.2665, 0.3036]], "relaxed_in": "r²SCAN", "starting_structure": "a calculated one from the Open Quantum Materials Database"}, "ground_state": {"method": "r²SCAN", "program": "dft", "energy_above_hull_meV_per_atom": 0, "band_gap_eV": 1.18, "band_gap_with_spin_orbit_eV": 0.74, "magnetic_order": "antiferromagnetic"}, "notes_on_the_results": {"notes": ["HSE06 with spin–orbit coupling isn't set up here for magnets. The change that the coupling makes in r²SCAN would leave a gap of 2.12 eV, but what it does to this partly filled shell there needn't hold in HSE06.", "The remaining notes are on the crystal's structure and ground state.", "The ground state's moments on plutonium are the spins alone, without the orbital moments that spin–orbit coupling brings. The real moments on plutonium, and their order, may be quite different, or they may vanish.", "In its magnetic order, a distortion strains the crystal by up to 0.4%, which is averaged out in the structure that is given."]}, "run_times": {"this_property": ["HSE06 single point with band energies, 2 runs (20 atoms, 24 k-points, bands at 5 k-points, spin-polarised): 11 to 12 min each on 16 vCPUs (Intel Xeon).", "PBEsol+U single point, 2 runs (20 atoms, 12 k-points, spin-polarised): 28 to 78 s each on 4 vCPUs (Intel Xeon).", "PBEsol+U search for the lowest filling of the orbitals (20 atoms, 12 k-points, spin-polarised, light settings): 1.9 min on 4 vCPUs (AMD EPYC).", "Together these used 6.5 vCPU-hours."]}}